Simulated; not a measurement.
{"formula": "SrVO2(SeO3)F", "space_group": "Pbca", "property": "doping limits", "method": {"name": "r²SCAN supercells of the charged native defects, at one k-point, corrected for their size, and set against HSE06's band edges", "program": "VASP 6.6.1, with our DFT code for the band edges and the permittivity, and pydefect 0.10.1 for the correction", "known_error": "Where two crystals' limits differed by 0.75 eV or more, the one with the lower value had reached the higher measured carrier density in 26 of 26 p-type pairs, mostly against three oxides, and 36 of 47 n-type ones, and in wide gaps the limits can be too hopeful by 0.7 eV or more."}, "notes": ["A limit is the Fermi level at which the first of these native defects costs nothing, and says nothing of whether a dopant dissolves or is shallow. The growth may be as rich in F as the element is at 0 K, and isn't limited by the hot gas.", "Aligned by the mean electrostatic potential, HSE06's valence-band top lies 0.66 eV below r²SCAN's, and its conduction-band bottom 0.56 eV above r²SCAN's, whose gap is 3.27 eV with the supercell's settings. HSE06 can make a gap this wide too narrow, and both limits too hopeful. In our tests the limits were up to 0.7 eV too hopeful in main-group oxides and nitrides, and the gaps fell shortest in salts, while those of titanates and a tantalate were about right. The chemical potentials are bounded by the crystal's competing phases, calculated in our DFT code with r²SCAN at 0 K, and by O₂ at 1000 K and 1 bar, with free energies from CODATA and the NIST-JANAF tables. Any lower form of its own formula is ignored.", "The remaining notes are on the crystal's structure and ground state.", "In our tests on thirteen oxides of pentavalent V, the gap in r²SCAN was from 13% narrower than the measured one to 30% wider, and more often wider."], "values": {"host_band_gap_eV": 4.49, "p_type_limit_above_valence_band_eV": null, "n_type_limit_below_conduction_band_eV": null, "growth_for_these_limits": "the best for each doping", "are_only_lower_bounds": true}, "structure": {"cell": {"a": 8.033, "b": 12.888, "c": 9.806}, "sites": [["Sr", "8c", 0.136, 0.1792, 0.2341], ["V", "8c", 0.0862, 0.5962, 0.9511], ["Se", "8c", 0.1707, 0.5915, 0.5542], ["O", "8c", 0.0484, 0.0158, 0.373], ["O", "8c", 0.1284, 0.6122, 0.391], ["O", "8c", 0.1363, 0.1545, 0.5692], ["O", "8c", 0.1859, 0.6684, 0.8428], ["O", "8c", 0.2288, 0.0387, 0.0575], ["F", "8c", 0.0982, 0.7011, 0.1061]], "relaxed_in": "r²SCAN", "starting_structure": "a measured one from the Crystallography Open Database"}, "ground_state": {"method": "r²SCAN", "program": "our DFT code", "energy_above_hull_meV_per_atom": 0, "magnetic_order": "none"}, "notes_on_the_results": {"notes": ["The limits are from vacancies of Sr, V, Se, O and F; the vacancy of a whole SeO₃ ion; interstitial Sr, V, Se, O and F; the antisites F on O, F on Sr, F on V, F on Se, O on Sr, O on V, O on Se, Sr on F, Sr on O, V on F, V on O, V on Sr, V on Se, Se on F, Se on O, Se on Sr, Se on V, O on F and Sr on Se. Of the sites of O, only three were calculated. Net charges are in brackets, with any spin. With its electrons paired, each is taken at its usual charges, or, if it has none, at growing charges of both signs, up to one that is too great for it, and beyond 4 only as far as its ions' full charges lead. Unpaired electrons are tried where one of those states has a level for them. A listed state needn't be the defect's stable one anywhere in the gap, and at a high charge may include carriers that the host traps beside it. No molecular ion was calculated as an interstitial. The supercell has 144 atoms, and its images lie 12.7 Å apart. There, at one mean-value k-point, away from Γ, VASP relaxed 289 defect structures with PBEsol, and then, with r²SCAN, each defect's best at each charge that it held. A relaxation stops, often at its first step in the second functional, once it is predicted to gain under 4 meV more in the first or 8 meV in the second, and that gain is counted. One that runs out of steps may have up to 50 meV left. The size correction (after Kumagai and Oba) uses a static permittivity of 7.0 to 12.9 by axis.", "p-type limit: not settled, since a calculation gave no energy for interstitial V (5+), which might pin first. The structures that did settle put it at 1.56 eV or more, counted from the valence-band top into the gap. With the Fermi level at that value, F on O (+) costs nothing. This is with chemical potentials, counted from the elements at 0 K, of −6.82 eV for Sr, −6.02 eV for V, −0.17 eV for Se, −1.10 eV for O and −3.05 eV for F, in equilibrium with O₂ gas at 1000 K and 1 bar, solid Sr₂V₂O₄(SeO₃)₃ from the Materials Project, solid SrSe₂O₅ from the Materials Project and solid Sr₂V₂O₇ from the Materials Project.", "In that growth, with the Fermi level at the valence-band top, the formation energies, in the order in which the donors would pin it, are −1.56 eV for F on O (+), −3.03 eV for the O vacancy (2+), −1.39 eV for the F vacancy (+), −3.45 eV for interstitial Se (3+, spin 1/2), −4.38 eV for interstitial Se (4+), −5.13 eV for Se on O (5+, spin 1/2), −1.00 eV for the O vacancy (+, spin 1/2), −1.92 eV for interstitial Sr (2+), −3.78 eV for Se on O (4+), −2.77 eV for Se on F (3+), −5.39 eV for Se on O (6+), −3.58 eV for Sr on O (4+), −0.86 eV for V on Se (+), −2.44 eV for Se on O (3+, spin 1/2), −1.60 eV for the SeO₃ vacancy (2+), −3.14 eV for Se on F (4+, spin 1/2), −1.52 eV for Se on O (2+), −4.51 eV for V on O (6+, spin 1/2), −3.71 eV for V on F (5+, spin 1/2), −3.53 eV for Se on F (5+), −1.36 eV for Se on Sr (2+), −4.32 eV for V on O (7+), −2.46 eV for V on F (4+, spin 1), −1.83 eV for Sr on O (3+, spin 1/2), −1.81 eV for V on Sr (3+), −1.76 eV for V on F (3+, spin 3/2), −2.88 eV for V on O (5+, spin 1), −3.40 eV for V on F (6+), −2.21 eV for V on O (4+, spin 3/2), −1.38 eV for V on O (3+, spin 2), −1.30 eV for Sr on F (3+), −0.86 eV for V on Sr (2+, spin 1/2), −0.77 eV for Se on F (2+, spin 1/2), −0.73 eV for Sr on F (2+, spin 1/2), −0.34 eV for interstitial F (+), −0.29 eV for Sr on O (2+), 0.07 eV for Se on V (+), 0.13 eV for Se on Sr (+, spin 1/2), 0.37 eV for V on F (2+, spin 2), 0.34 eV for Se on O (+, spin 1/2), 1.05 eV for V on O (2+, spin 1/2), 0.61 eV for the SeO₃ vacancy (+, spin 1/2), 0.77 eV for interstitial Sr (+, spin 1/2), 1.22 eV for Se on F (+), 7.36 eV for F on V (4+), 2.30 eV for Sr on O (+, spin 1/2), 2.82 eV for V on F (+, spin 5/2), 5.71 eV for O on V (2+, spin 1/2), 8.93 eV for F on V (3+, spin 1/2), 3.90 eV for V on O (+, spin 1), 10.04 eV for F on V (2+, spin 1), 6.22 eV for O on V (+), 7.54 eV for F on Se (+, spin 1) and 10.82 eV for F on V (+, spin 1/2). Where a defect costs more at a greater charge, by these energies it never takes that charge with the Fermi level in the gap. For O on Sr (2+), a lower form of V on O (5+, spin 1) and a lower form of V on O (7+) there is only a rough estimate from PBEsol, by which each would pin the Fermi level later. F on O (+) has 2 V at 1.85 to 2.44 Å and 1 Sr at 2.64 Å, where O had 2 V at 1.66 to 2.28 Å and 1 Sr at 2.61 Å.", "n-type limit: not settled, since a calculation gave no energy for the Se vacancy (4−), interstitial O (2−) and Sr on Se (2−), which might pin first. The structures that did settle put it at 0.78 eV or more, counted from the conduction-band bottom into the gap. With the Fermi level at that value, the Sr vacancy (2−) and O on F (−) cost nothing. This is with chemical potentials, counted from the elements at 0 K, of −7.02 eV for Sr, −5.66 eV for V, 0.00 eV for Se, −1.21 eV for O and −2.85 eV for F, in equilibrium with elemental Se, solid SrF₂ from the Materials Project and solid V₂O₅ from our own calculations. The limit depends on how stable solid V₂O₅ really is, for which only a predicted structure was used.", "In that growth, with the Fermi level at the conduction-band bottom, the formation energies, in the order in which the acceptors would pin it, are −1.55 eV for the Sr vacancy (2−), −0.78 eV for O on F (−), −0.45 eV for Se on V (−), −1.22 eV for F on Sr (3−), −1.16 eV for O on Sr (4−), −0.28 eV for O on Sr (3−, spin 1/2), −0.10 eV for the V vacancy (5−), −0.02 eV for interstitial F (−), 0.79 eV for the V vacancy (4−, spin 1/2), 1.26 eV for O on Se (4−), 0.96 eV for F on Sr (2−, spin 1/2), 1.71 eV for O on Se (3−, spin 1/2), 1.49 eV for O on Sr (2−), 3.22 eV for F on V (4−), 2.43 eV for F on Se (3−), 3.36 eV for O on V (3−), 3.43 eV for V on O (3−, spin 1), 2.78 eV for O on Se (2−), 4.22 eV for F on V (3−, spin 1/2), 1.57 eV for the Sr vacancy (−, spin 1/2), 3.23 eV for O on V (2−, spin 1/2), 1.82 eV for Se on F (−), 3.77 eV for V on O (2−, spin 1/2), 4.33 eV for F on Se (2−, spin 1/2), 5.33 eV for F on V (2−), 3.05 eV for O on Sr (−, spin 1/2), 3.83 eV for F on Sr (−), 7.81 eV for V on F (2−), 3.93 eV for O on Se (−, spin 1/2), 3.94 eV for V on O (−, spin 1), 5.23 eV for O on V (−), 6.75 eV for F on Se (−, spin 1), 7.35 eV for F on V (−, spin 1/2) and 7.36 eV for V on F (−, spin 5/2). Where a defect costs more at a greater charge, by these energies it never takes that charge with the Fermi level in the gap. For the F vacancy (−) and a lower form of O on Sr (2−) there is only a rough estimate from PBEsol, by which each would pin the Fermi level later. Around the Sr vacancy (2−), its 2 nearest F (at first 2.46 to 2.49 Å away) move about 0.15 Å outwards, and its 6 nearest O (at first 2.59 to 2.68 Å away) move about 0.1 Å outwards.", "Interstitial Se (6+), interstitial Se (5+), F on Sr (+), F on Se (3+), F on Se (2+), O on Sr (4+), O on Sr (3+), O on V (3+), O on Se (2+), O on Se (+), V on Sr (4+), Se on Sr (4+) and Se on Sr (3+) are left out, since each doesn't hold that charge here, and takes electrons from the valence band or from distant atoms. F on V (6−), F on V (5−), F on Se (5−), F on Se (4−), O on V (5−), O on V (4−), O on Se (6−), O on Se (5−), Sr on F (−), Sr on O (2−), Sr on O (−), V on F (4−), V on F (3−), Se on F (3−), Se on F (2−), Se on O (2−) and Se on O (−) are left out, since each doesn't hold that charge here, and gives electrons to the conduction band or to distant atoms. Sr on F (+) is left out, since it gave no energy, so a limit may in truth lie deeper in the gap. Whether a defect holds a charge was tested only in PBEsol or r²SCAN, so a state that is left out might be held with the Fermi level between r²SCAN's band edge and HSE06's. One of the runs for each of V on O (4+, spin 3/2), F on Sr (3−), O on Sr (4−), O on V (5−), O on Se (4−), V on F (2−), V on F (−, spin 5/2), V on F (3−), V on O (−, spin 1), V on O (3−, spin 1) and Se on O (2−) gave no usable energy, so a cheaper form may have been missed. A hole or an electron in a wide orbital that is made of a band's own states is taken to move with that band's edge from r²SCAN to HSE06. The formation energies above include that change, which is 0.56 eV for V on F (−, spin 5/2)."]}, "run_times": {"this_property": ["Our DFT code, r²SCAN single point (72 atoms, 12 k-points): 19 s on 16 vCPUs (AMD EPYC).", "Our DFT code, HSE06 single point with band energies (72 atoms, 4 k-points, bands at 1 k-point): 4.0 min on 32 vCPUs (AMD EPYC).", "Our DFT code, r²SCAN single point with band energies (72 atoms, 24 k-points, bands at 4 k-points): 27 s on 16 vCPUs (AMD EPYC).", "Our DFT code, r²SCAN DFPT Γ-point phonons, permittivity and Born charges with their ground state (72 atoms, 12 k-points, further k-points of its own for the field's response): 7.2 min on 16 vCPUs (AMD EPYC).", "pydefect, finite-size charge corrections, 388 runs: 2 to 10 s each on 4 vCPUs, summing to 19 min.", "Its runs, timed or not, include those on the perfect crystal, and any on an element, but not those behind its hull of competing phases."]}}